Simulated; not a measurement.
{"step": "CCHO* + O* → CCO* + OH*", "face": "Ru(10-11)", "about": "Part of a network of reactions for the thermal atomic layer deposition of Ru on itself. The slab was cut from the crystal at rev-vdW-DF2's lattice (a = 2.711, c = 4.276 Å), and is 6.5 Å thick, with its lowest 50% of atoms held. In rev-vdW-DF2 its surface energy is 10% above that of the lowest face that was tried, (0001). In rev-vdW-DF2's tests of this slab with Cl, CO and an adatom, a finer k-mesh than the energies' moved an energy of adsorption by up to 0.02 eV (1.0%), a wider cell (where the site was the same) by 0.008 eV (0.4%), and more held layers by 0.09 eV (4.8%), where the percentages are of those energies' mean size.", "method": "Plane-wave PAW DFT in our DFT code. rev-vdW-DF2 made the structures and vibrations, from starts that learned potentials proposed, and r²SCAN+rVV10, optB88-vdW and RPBE are single points on those structures. optB88-vdW is close kin to rev-vdW-DF2, so their agreement shows little, and RPBE has no dispersion, so it binds large fragments too weakly. A star marks what is adsorbed. Each fragment is alone in its cell on a clean face, where a film that grows is crowded and rough. Energies are electronic, with no zero-point energy unless they say so. The slab is Ru56, with its lowest 28 atoms held, in a cell of 0.93 nm² by 22.5 Å, with a dipole correction. Its k-mesh is 2×2 shifted for structures and 3×3 for energies, which are extrapolated from a Gaussian smearing of 0.2 eV. Each energy had a search for lower electronic states. rev-vdW-DF2's also tested for a magnet, and the other methods have spin only where it found one. Wavenumbers are with the slab held still, so by the reduced mass the stretch of a bond to one of its atoms is too low, by up to about half where that atom is much the lighter. Reactants and products are each at their lowest found, and apart, from runs that aren't among those timed here. Atoms count as bonded within 1.22 times the sum of their covalent radii plus 0.1 Å, and hollows of different stacking aren't told apart.", "search": "The learned potential PET-MAD began 18 scans and 40 guesses with the bonds half made, and refined the lowest, which it also tried at 24 other places. Another learned potential climbed from 32 copies of the lowest tops. DFT tried 2 of the lowest paths, and a lower one may exist. Moves between sites and conformers are taken to be faster than the step. One calculator jumped between all these structures, which is the likely cause of any warning on its trajectory's energy.", "known_errors": ["Against 15 barriers of small molecules on Ru, Rh, Ir and NiAl, derived from measurements (three are those of functionals that match molecular beams, one of them RPBE), the mean absolute error was 0.41 eV (46% of the mean size) in rev-vdW-DF2, 0.50 (55%) in r²SCAN+rVV10, 0.35 (39%) in optB88-vdW and 0.16 (18%) in RPBE. On average rev-vdW-DF2 put the 7 from the gas 0.56 eV (77%) too low, the 5 splittings on the surface 0.29 eV (31%) too low and the 3 recombinations 0.28 eV (22%) too high. In rev-vdW-DF2, 29 differences between them of over 0.2 eV (0.87 on average) were 58% off, and 86% had the right sign. So rev-vdW-DF2 missed our pass mark (0.2 eV and 25%, with differences under 50% off and 85% right in sign). RPBE met it. Trends between faces are barely tested. No measured case had a halogen, a precursor or a large ligand, or was on Mo or a silicide.", "A random 162 steps were searched again on PET-MAD alone, about three times as hard and from another seed. In rev-vdW-DF2 its top was over 0.1 eV lower (about 14% of a typical barrier) in 24, and that much higher in 11. Only 10 of the lower ones were converged saddles that lead to the products, and those were at most 0.5 eV lower.", "As a test of the program alone, VASP made r²SCAN+rVV10 single points on the same structures for 1099 steps of smaller fragments without spin. Its barriers differed from our DFT code's by a mean 0.004 eV (0.6% of their mean size), and by at most 0.03."], "outcome": "The top is a saddle that was converged on DFT's forces, with a negative curvature along its mode. DFT relaxations from its two sides gave the structures before and after it. Those could stop at 0.05 eV/Å, so either may be a shelf and no true minimum.", "top_above_the_reactants_eV": {"rev-vdW-DF2": 1.64, "r²SCAN+rVV10": 1.82, "optB88-vdW": 1.6, "RPBE": 1.36, "range": "0.46 eV, 29% of their mean size (0.22 eV without RPBE)"}, "reaction_energy_eV": {"rev-vdW-DF2": 0.29, "r²SCAN+rVV10": 0.32, "optB88-vdW": 0.22, "RPBE": 0.02, "range": "0.30 eV, 141% of their mean size (0.10 eV without RPBE)", "signs": "too near zero to tell"}, "rates": {"about": "By transition-state theory, at kT/h over the highest in free energy of the top and the two sides, with no tunnelling, diffusion or count of equivalent paths. Where two fragments meet, a constant is per site, and is to be multiplied by both coverages. The adsorbate's atoms vibrate harmonically on a rigid slab, with imaginary modes and those under 50 cm⁻¹ raised to that, which understates the entropy of what is loosely bound.", "°C": [200, 300, 400], "forward": {"rev-vdW-DF2_zero_point_change_to_the_top_eV": -0.16, "rev-vdW-DF2_prefactor_over_the_top_at_300_°C_per_s": "8.0e+13", "log10_rate_constant_per_s": {"rev-vdW-DF2": [-2.0, 0.9, 2.9], "r²SCAN+rVV10": [-3.9, -0.7, 1.6], "optB88-vdW": [-1.6, 1.2, 3.2], "RPBE": [1.0, 3.4, 5.0], "range": [4.9, 4.1, 3.4], "range_without_RPBE": [2.3, 1.9, 1.6]}}, "backward": {"rev-vdW-DF2_zero_point_change_to_the_top_eV": -0.16, "rev-vdW-DF2_prefactor_over_the_top_at_300_°C_per_s": "1.8e+12", "log10_rate_constant_per_s": {"rev-vdW-DF2": [-0.4, 1.8, 3.4], "r²SCAN+rVV10": [-2.1, 0.5, 2.2], "optB88-vdW": [-0.7, 1.6, 3.2], "RPBE": [-0.3, 1.9, 3.4], "range": [1.8, 1.4, 1.2], "range_without_RPBE": [1.7, 1.3, 1.2]}}}, "in_rev-vdW-DF2": {"apart": {"CCHO*": "C to 4 Ru; C to 1 Ru; O to 2 Ru", "O*": "O to 3 Ru", "CCO*": "C to 4 Ru", "OH*": "O to 3 Ru"}, "along_the_path": {"before": {"eV_against_the_top_on_the_structures_mesh": -1.3, "parting_C2–H3_Å": 1.11, "forming_H3–O5_Å": 3.31, "bonded": "C to 4 Ru; O to 1 Ru; O to 3 Ru"}, "top": {"eV_against_the_top_on_the_structures_mesh": 0.0, "parting_C2–H3_Å": 1.46, "forming_H3–O5_Å": 1.2, "bonded": "C to 4 Ru; O to 3 Ru"}, "after": {"eV_against_the_top_on_the_structures_mesh": -1.15, "parting_C2–H3_Å": 2.85, "forming_H3–O5_Å": 0.97, "bonded": "C to 4 Ru; O to 3 Ru"}}, "at_the_top": {"bonds_to_the_slab_Å": {"C1–Ru(s)": [2.15, 2.15, 2.16, 2.17], "O5–Ru(s)": [2.06, 2.08, 2.25]}, "own_bonds_Å": {"C1–C2": 1.46, "C2–O4": 1.19, "H3–O5": 1.2}, "bader_charge_e": -1.26, "bader_charges_e": {"C1": -0.57, "C2": 0.85, "H3": 0.4, "O4": -1.02, "O5": -0.92}, "work_function_eV": {"clean": 5.2, "with_it": 5.55}, "d_band_centre_of_the_bonded_atoms_when_clean_eV": -1.38, "largest_move_of_a_slab_atom_Å": 0.07, "wavenumbers_cm-1": "1483i 53 130 246 270 327 341 426 456 505 629 853 984 1305 1759", "structure_Å": "C1 0.00 0.00 0.90; C2 0.41 -0.04 2.30; H3 1.71 -0.68 2.11; O4 0.00 0.23 3.39; O5 2.52 -1.20 1.40; Ru(s) 1.23 1.37 -0.25; Ru(s) 1.26 -1.32 -0.25; Ru(s) -1.42 -1.37 0.04; Ru(s) -1.41 1.39 0.04; Ru(s) 3.46 -2.72 0.03; Ru(s) 3.52 0.00 0.05"}}, "run_times": ["a search for a fragment's poses with the learned potential PET-MAD (60 atoms): 423 s on 16 vCPUs (Intel Xeon).", "a search for a step's saddles with the learned potential PET-MAD (61 atoms): 1,145 s on 16 vCPUs (Intel Xeon).", "rev-vdW-DF2 search for a saddle and its ends in our DFT code, with the learned potential PET-MAD choosing the steps (61 atoms): 469 s on 16 vCPUs (AMD EPYC).", "rev-vdW-DF2 relaxation of a slab in our DFT code (56 atoms): 27 s on 16 vCPUs (AMD EPYC).", "rev-vdW-DF2 single point on a slab in our DFT code, with a search for lower electronic states, 3 runs (56 to 61 atoms): 19 to 236 s each on 16 vCPUs (AMD EPYC).", "r²SCAN+rVV10 single point on a slab in our DFT code, with a search for lower electronic states, 2 runs (56 to 61 atoms): 134 to 216 s each on 16 vCPUs (AMD EPYC, Intel Xeon).", "optB88-vdW single point on a slab in our DFT code, with a search for lower electronic states, 2 runs (56 to 61 atoms): 45 to 77 s each on 16 vCPUs (AMD EPYC, Intel Xeon).", "RPBE single point on a slab in our DFT code, with a search for lower electronic states, 2 runs (56 to 61 atoms): 32 to 65 s each on 16 vCPUs (AMD EPYC, Intel Xeon).", "searches for saddles and their ends with a learned potential, and not DFT (61 atoms): 12 s on one shared H100.", "rev-vdW-DF2 force constants of an adsorbate by finite differences in our DFT code (61 atoms): 392 s on 16 vCPUs (AMD EPYC)."]}